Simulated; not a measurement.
{"formula": "InAl3N4", "space_group": "Cm", "property": "shifts of the vibrations at Γ with pressure", "method": {"name": "harmonic modes at Γ, from force constants by perturbation theory in r²SCAN, in cells with 2% less and more volume, with the shape and atoms relaxed", "program": "The DFT code, with our own scripts for the modes and their slopes", "known_error": "In our tests on 14 insulators without moments, half of 62 measured slopes, all under 10 cm⁻¹ per GPa, were met within 0.4, and nine in ten within 1.1."}, "notes": ["A Grüneisen parameter is −d ln ν/d ln V, and a slope is that times the frequency over the bulk modulus, both at zero pressure and 0 K.", "In our tests, two codes' Grüneisen parameters differed by up to 0.15 for lines above 170 cm⁻¹, and mostly by up to 0.4 for those from 90 to 150, and none under 90 was compared. For a line near 90 cm⁻¹ that pressure softens fast, they were −5.9 and −4.4.", "Polar modes are taken at their transverse frequencies.", "The cell's angles change too, so the axes' changes needn't add up to the volume's.", "The remaining notes are on the crystal's structure and ground state.", "The gap in r²SCAN is typically 20 to 30% too narrow, by our tests."], "values": {"highest_mode_slope_cm-1_per_GPa": 5.0, "highest_mode_gruneisen_parameter": 1.28, "least_gruneisen_parameter_of_modes_from_50_cm-1": -0.7, "modes": [{"frequency_cm-1": 139, "symmetry": "A″", "allowed_in": "Raman and infrared", "gruneisen_parameter": -0.7, "slope_cm-1_per_GPa": -0.5, "kinetic_energy_and_motion": "In 46%, Al 34%, N 20%"}, {"frequency_cm-1": 165, "symmetry": "A′", "allowed_in": "Raman and infrared", "gruneisen_parameter": -0.3, "slope_cm-1_per_GPa": -0.2, "kinetic_energy_and_motion": "Al 42%, In 37%, N 21%"}, {"frequency_cm-1": 184, "symmetry": "A′", "allowed_in": "Raman and infrared", "gruneisen_parameter": 0.1, "slope_cm-1_per_GPa": 0.1, "kinetic_energy_and_motion": "Al 43%, In 39%, N 18%"}, {"frequency_cm-1": 261, "symmetry": "A″", "allowed_in": "Raman and infrared", "gruneisen_parameter": 0.11, "slope_cm-1_per_GPa": 0.1, "kinetic_energy_and_motion": "Al 72%, N 27%"}, {"frequency_cm-1": 276, "symmetry": "A′", "allowed_in": "Raman and infrared", "gruneisen_parameter": -0.01, "slope_cm-1_per_GPa": 0.0, "kinetic_energy_and_motion": "Al 73%, N 26%"}, {"frequency_cm-1": 294, "symmetry": "A″", "allowed_in": "Raman and infrared", "gruneisen_parameter": 0.19, "slope_cm-1_per_GPa": 0.3, "kinetic_energy_and_motion": "Al 79%, N 21%"}, {"frequency_cm-1": 454, "symmetry": "A′", "allowed_in": "Raman and infrared", "gruneisen_parameter": 1.39, "slope_cm-1_per_GPa": 3.3, "kinetic_energy_and_motion": "Al 69%, N 18%"}, {"frequency_cm-1": 458, "symmetry": "A′", "allowed_in": "Raman and infrared", "gruneisen_parameter": 1.0, "slope_cm-1_per_GPa": 2.4, "kinetic_energy_and_motion": "Al 62%, N 25%"}, {"frequency_cm-1": 508, "symmetry": "A′", "allowed_in": "Raman and infrared", "gruneisen_parameter": 1.45, "slope_cm-1_per_GPa": 3.9, "kinetic_energy_and_motion": "Al 80%, N 19%"}, {"frequency_cm-1": 559, "symmetry": "A″", "allowed_in": "Raman and infrared", "gruneisen_parameter": 1.81, "slope_cm-1_per_GPa": 5.3, "kinetic_energy_and_motion": "N 79%, Al 20%; stretches Al–N"}, {"frequency_cm-1": 571, "symmetry": "A′", "allowed_in": "Raman and infrared", "gruneisen_parameter": 1.54, "slope_cm-1_per_GPa": 4.7, "kinetic_energy_and_motion": "N 63%, Al 37%; stretches Al–N"}, {"frequency_cm-1": 584, "symmetry": "A′", "allowed_in": "Raman and infrared", "gruneisen_parameter": 1.5, "slope_cm-1_per_GPa": 4.6, "kinetic_energy_and_motion": "N 72%, Al 28%; stretches Al–N"}, {"frequency_cm-1": 587, "symmetry": "A″", "allowed_in": "Raman and infrared", "gruneisen_parameter": 1.11, "slope_cm-1_per_GPa": 3.5, "kinetic_energy_and_motion": "N 89%"}, {"frequency_cm-1": 605, "symmetry": "A′", "allowed_in": "Raman and infrared", "gruneisen_parameter": 1.25, "slope_cm-1_per_GPa": 4.0, "kinetic_energy_and_motion": "N 73%, Al 25%"}, {"frequency_cm-1": 623, "symmetry": "A″", "allowed_in": "Raman and infrared", "gruneisen_parameter": 1.67, "slope_cm-1_per_GPa": 5.5, "kinetic_energy_and_motion": "N 70%, Al 30%; stretches Al–N"}, {"frequency_cm-1": 637, "symmetry": "A′", "allowed_in": "Raman and infrared", "gruneisen_parameter": 1.17, "slope_cm-1_per_GPa": 4.0, "kinetic_energy_and_motion": "N 66%, Al 33%"}, {"frequency_cm-1": 646, "symmetry": "A′", "allowed_in": "Raman and infrared", "gruneisen_parameter": 1.27, "slope_cm-1_per_GPa": 4.3, "kinetic_energy_and_motion": "N 81%, Al 19%; stretches Al–N"}, {"frequency_cm-1": 654, "symmetry": "A″", "allowed_in": "Raman and infrared", "gruneisen_parameter": 1.72, "slope_cm-1_per_GPa": 6.0, "kinetic_energy_and_motion": "N 72%, Al 28%; stretches Al–N"}, {"frequency_cm-1": 685, "symmetry": "A′", "allowed_in": "Raman and infrared", "gruneisen_parameter": 1.16, "slope_cm-1_per_GPa": 4.2, "kinetic_energy_and_motion": "N 93%; stretches Al–N"}, {"frequency_cm-1": 722, "symmetry": "A′", "allowed_in": "Raman and infrared", "gruneisen_parameter": 1.22, "slope_cm-1_per_GPa": 4.7, "kinetic_energy_and_motion": "N 93%"}, {"frequency_cm-1": 742, "symmetry": "A′", "allowed_in": "Raman and infrared", "gruneisen_parameter": 1.28, "slope_cm-1_per_GPa": 5.0, "kinetic_energy_and_motion": "N 86%; stretches Al–N"}], "bulk_modulus_GPa": 189, "percent_change_of_axes_for_1_percent_of_volume": {"a": 0.34, "b": 0.34, "c": 0.33}}, "structure": {"cell": {"a": 11.774, "b": 3.202, "c": 5.575, "beta": 117.84}, "sites": [["In", "2a", 0, 0, 0], ["Al", "2a", 0.2443, 0, 0.5813], ["Al", "2a", 0.4968, 0, 0.5036], ["Al", "2a", 0.7546, 0, 0.0932], ["N", "2a", 0.2037, 0, 0.2049], ["N", "2a", 0.4232, 0, 0.734], ["N", "2a", 0.6861, 0, 0.6944], ["N", "2a", 0.9375, 0, 0.2983]], "relaxed_in": "r²SCAN", "starting_structure": "an ordered model of a disordered alloy, made by putting other elements into a structure from the Materials Project or the Crystallography Open Database and relaxing it with the learned potential PET-OMat"}, "ground_state": {"method": "r²SCAN", "program": "dft", "energy_above_hull_meV_per_atom": 85, "magnetic_order": "none"}, "notes_on_the_results": {"notes": ["A separate calculation of its harmonic spectrum, by frozen waves, found no imaginary mode at its own wavevectors."]}, "run_times": {"this_property": ["r²SCAN relaxation in a fixed cell, 7 runs (8 atoms, 432 k-points): from 5 s (1 step) to 12 s (4 steps) on 16 vCPUs (AMD EPYC), summing to 58 s.", "r²SCAN DFPT Γ-point phonons with their ground state, 3 runs (8 atoms, 160 k-points): 11 to 13 s each on 16 vCPUs (AMD EPYC), summing to 37 s.", "Together these used 25 vCPU-minutes."]}}